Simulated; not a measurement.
{"formula": "BiTaO4", "space_group": "Pnna", "property": "point defect", "of": {"defect": "Bi on Ta's site"}, "method": {"name": "DD-RSH-CAM supercell at one k-point, with the atoms held where r²SCAN left them after a search in PBEsol, and corrected for its size", "program": "VASP 6.6.1, with our DFT code for the band gap and the permittivities, and pydefect 0.10.1 for the correction", "known_error": "This sort of defect wasn't checked systematically, but donors' levels deeper than 0.1 eV were 0.4 eV from measured ones on average, and anion vacancies' 0.2 eV."}, "notes": ["Charges from +2 to −2 were calculated, in a supercell of 96 atoms whose images lie 11.3 Å apart. There, at one mean-value k-point, away from Γ, VASP relaxed 17 defect structures with PBEsol, and then, with r²SCAN, the best at each charge that the defect held. A relaxation stops, often at its first step in the second functional, once it is predicted to gain under 4 meV more in the first or 8 meV in the second, and that gain is counted. One that runs out of steps may have up to 50 meV left. The size correction (after Kumagai and Oba) uses a static permittivity of 30 to 112 by axis.", "An electron that might trap itself beside it wasn't sought. This Bi has no valence electron left to give once the defect's charge is 0, so at +2 the further holes are on the host's atoms. Only the nearest neighbours are listed, so longer bonds may be left out.", "The remaining notes are on the crystal's structure and ground state.", "With spin–orbit coupling a gap in r²SCAN is usually too narrow, so it needn't be nearer the real one than the gap without."], "caution": "Some of these results are doubtful; see the notes after them.", "values": {"host_band_gap_eV": 5.22, "stable_charges": [2, 1, 0, -2], "transition_levels": [{"charges": "+2/+1", "above_valence_band_eV": 0.83, "below_conduction_band_eV": 4.39}, {"charges": "+1/0", "above_valence_band_eV": 1.03, "below_conduction_band_eV": 4.19}, {"charges": "0/-2", "above_valence_band_eV": 2.78, "below_conduction_band_eV": 2.44}]}, "structure": {"cell": {"a": 5.66, "b": 11.801, "c": 4.985}, "sites": [["Bi", "4c", 0.25, 0, 0.2209], ["Ta", "4d", 0.6361, 0.25, 0.25], ["O", "8e", 0.0849, 0.0977, 0.9123], ["O", "8e", 0.1435, 0.6959, 0.0058]], "relaxed_in": "r²SCAN", "starting_structure": "a measured one from the Crystallography Open Database"}, "ground_state": {"method": "r²SCAN", "program": "our DFT code", "energy_above_hull_meV_per_atom": 0, "magnetic_order": "none"}, "notes_on_the_results": {"notes": ["VASP then ran DD-RSH-CAM on six of the defect's structures and on the perfect cell, with the atoms held. Those are the states that were stable in r²SCAN or might become so, and the hybrid hasn't tested any other charge. The valence-band top is the perfect cell's highest level, moved by r²SCAN's step from its k-point to the true top, and the gap of 5.2 eV is DD-RSH-CAM's by our DFT code. These values leave out spin–orbit coupling, which narrows the ground state's gap by 0.27 eV. DD-RSH-CAM's share of exact exchange falls from 100% at short range to 19% at long range, which is the inverse of the crystal's electronic permittivity, and is half way between at 0.4 Å. Where a band edge is made of d levels whose shell isn't full, DD-RSH-CAM's gap can be far too wide: by 1 to 3 eV in the monoxides from MnO to NiO (Liu et al., 2020, J. Phys.: Condens. Matter 32, 015502). In our tests it is 0.7 eV too wide in TiO₂, whose shell is empty, and in LiCoO₂, whose cobalt has no moment, it is 6.5 eV where HSE06 gives 4.2.", "As the Fermi level rises through the gap, the defect's charge goes from +2 to +1, then 0, then −2. (+2/+1) lies 0.83 eV above the valence-band top and 4.39 eV below the conduction-band bottom. (+1/0) lies 1.03 eV above the valence-band top and 4.19 eV below the conduction-band bottom. (0/−2) lies 2.78 eV above the valence-band top and 2.44 eV below the conduction-band bottom. It takes more than one electron at once (negative U), and there the charge −1 lies 0.22 eV higher.", "Counting from the valence-band top, the study from r²SCAN's energies, in HSE06's gap of 4.5 eV, has (+2/0) at 0.29 eV; (0/−2) at 2.29 eV. That puts (+2/0) 4.16 eV and (0/−2) 2.16 eV below HSE06's conduction-band bottom.", "At a charge of 0, it has 6 O at 2.07 to 2.15 Å, where Ta had 6 O at 1.89 to 2.10 Å. At a charge of +1, with one unpaired electron and 74% of the atoms' spin on one O, it has 6 O at 2.06 to 2.13 Å, where Ta had 6 O at 1.89 to 2.10 Å. At a charge of −2, it has 6 O at 2.23 to 2.36 Å, where Ta had 6 O at 1.89 to 2.10 Å. At a charge of +2, it has 6 O at 2.05 to 2.19 Å, where Ta had 6 O at 1.89 to 2.10 Å, and lies 0.3 Å off the site, and 2 O atoms have moved 0.8 Å off their sites, and two O have formed a bond of 1.56 Å.", "At a charge of +1, DD-RSH-CAM leaves a force of 1.8 eV/Å, net of any in the perfect cell, on an atom, so that state might gain up to some tenths of an eV by relaxing.", "The charge +1 is stable by only 0.10 eV, which is within this method's error, so it may not be stable at all. In the study in r²SCAN, the last hole at a charge of +2 and +1 is bound hardly more deeply, if at all, than one that traps itself in the perfect crystal, which gains 0.42 eV with its self-interaction avoided. So it may belong or pass to the host, and those charges may not be stable.", "The remaining notes are on the crystal's structure and ground state.", "Without spin–orbit coupling, a wide gap in r²SCAN of an oxide of Bi is typically within about 10% of the measured edge of absorption."]}, "run_times": {"this_property": ["Our DFT code, r²SCAN DFPT permittivity and Born charges with their ground state (24 atoms, 24 k-points, further k-points of its own for the field's response): 31 s on 16 vCPUs (AMD EPYC).", "Our DFT code, RPA@r²SCAN dielectric matrix at one q-point with its ground state (24 atoms, 2 k-points, 1,389 empty bands, 150 eV screening cutoff): 46 s on 16 vCPUs (AMD EPYC).", "Our DFT code, DD-RSH-CAM single point (24 atoms, 18 k-points): 67 s on 16 vCPUs (AMD EPYC).", "Our DFT code, DD-RSH-CAM's screened stand-in single point with band energies (24 atoms, 18 k-points, bands at 3 k-points): 1.9 min on 16 vCPUs (AMD EPYC).", "Our DFT code, r²SCAN single point (24 atoms, 24 k-points): 12 s on 4 vCPUs (AMD EPYC).", "Our DFT code, HSE06 single point with band energies (24 atoms, 18 k-points, bands at 3 k-points): 68 s on 16 vCPUs (AMD EPYC).", "Our DFT code, r²SCAN single point with band energies (24 atoms, 64 k-points, bands at 4 k-points): 22 s on 4 vCPUs (AMD EPYC).", "Our DFT code, r²SCAN DFPT Γ-point phonons, permittivity and Born charges with their ground state (24 atoms, 24 k-points, further k-points of its own for the field's response): 68 s on 16 vCPUs (AMD EPYC).", "Our DFT code, r²SCAN DFPT Γ-point phonons with their ground state (24 atoms, 120 k-points): 2.3 min on 16 vCPUs (AMD EPYC).", "pydefect, finite-size charge corrections, 27 runs: 2 to 5 s each on 4 vCPUs, summing to 76 s.", "Its runs, timed or not, include those on the perfect crystal, and the semilocal search for the defect's structures."]}}